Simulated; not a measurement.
{"formula": "La3BiNSe", "space_group": "P2_1/m", "property": "band gap", "method": {"name": "HSE06, without phonons or spin–orbit coupling, but for the values that name the coupling", "program": "dft", "known_error": "In our tests HSE06 closed several narrow gaps, of up to 0.3 eV, and an optical one of 0.75 eV. A zero can also be false where the real crystal has a lower symmetry."}, "notes": ["The calculation keeps the crystal's symmetry, so it could miss a gap that needs orbitals or charges to order, or atoms to pair."], "values": {"band_gap_eV": 0.0, "band_gap_with_spin_orbit_eV": 0.0}, "structure": {"cell": {"a": 9.17, "b": 4.342, "c": 9.555, "beta": 101.76}, "sites": [["La", "2e", 0.0778, 0.25, 0.3277], ["La", "2e", 0.3382, 0.25, 0.9812], ["La", "2e", 0.6032, 0.25, 0.3406], ["Bi", "2e", 0.6788, 0.25, 0.7189], ["N", "2e", 0.5875, 0.25, 0.1036], ["Se", "2e", 0.1519, 0.25, 0.6494]], "relaxed_in": "r²SCAN+rVV10", "starting_structure": "a calculated one from the Alexandria database"}, "ground_state": {"method": "r²SCAN+rVV10", "program": "dft", "energy_above_hull_meV_per_atom": 117, "band_gap_eV": 0.0, "band_gap_with_spin_orbit_eV": 0.0, "magnetic_order": "none"}, "notes_on_the_results": {"notes": ["When HSE06 is made self-consistent with spin–orbit coupling, there is still no gap."]}, "run_times": {"this_property": ["HSE06 single point with band energies (12 atoms, 48 k-points, bands at 9 k-points): 56 s on 16 vCPUs (Intel Xeon).", "r²SCAN+SOC single point with band energies (12 atoms, 72 k-points, with a search for the band edges over many further k-points): 64 s on 16 vCPUs (Intel Xeon).", "HSE06+SOC single point with band energies (12 atoms, 48 k-points, bands at 2 k-points): 7.4 min on 32 vCPUs (Intel Xeon).", "r²SCAN single point (12 atoms, 24 k-points): 19 s on 4 vCPUs (Intel Xeon).", "r²SCAN single point (12 atoms, 252 k-points): 21 s on 16 vCPUs (Intel Xeon).", "r²SCAN single point with band energies (12 atoms, 140 k-points, bands at 184 k-points): 10 s on 16 vCPUs (AMD EPYC).", "Together these used 4.6 vCPU-hours."]}}